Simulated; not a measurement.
{"formula": "RbNiRhS3", "space_group": "P2_1/m", "property": "effective masses", "method": {"name": "r²SCAN without spin–orbit coupling or phonons, as the bare bands' conductivity masses, averaged over each edge's carriers at 300 K", "program": "The DFT code and BoltzTraP2 26.3.1"}, "notes": ["A carrier's mass is the harmonic mean over directions.", "The distance to the next band is the least at one k-point, among the states within 0.1 eV of the edge.", "The moments are held in their order, which a real crystal may have lost at 300 K. Another order, even of nearly the same energy, can halve or double a heavy mass.", "Values are capped at 50 mₑ. A heavier mass is only rough, and the interpolation's noise can make it far too light.", "Coordinates of k are in the reciprocal axes of the conventional cell.", "The remaining notes are on the crystal's structure and ground state.", "r²SCAN's large moments can open a gap in a chalcogenide or pnictide of Fe, Co or Ni that is really a metal, as FeSe is, though a real gap may also be over twice as wide.", "r²SCAN can choose the wrong magnetic order, or give one to a crystal that really has none."], "caution": "Some of these results are doubtful; see the notes after them.", "structure": {"cell": {"a": 8.309, "b": 3.646, "c": 9.308, "beta": 115.91}, "sites": [["Rb", "2e", 0.2395, 0.25, 0.2602], ["Ni", "2e", 0.09, 0.25, 0.6158], ["Rh", "2e", 0.6777, 0.25, 0.1525], ["S", "2e", 0.1325, 0.25, 0.8642], ["S", "2e", 0.5184, 0.25, 0.8698], ["S", "2e", 0.7922, 0.25, 0.4461]], "relaxed_in": "r²SCAN", "starting_structure": "a calculated one from the Alexandria database"}, "values": {"electron_mass_mₑ": 10, "electron_masses_by_direction_mₑ": {"along b": 4.3, "at 12° from [101]": 20, "at 5° from [10−1]": "over 50"}, "electron_density_of_states_mass_mₑ": 9.7, "effective_density_of_conduction_states_at_300_K_per_cm3": 7.6e+20, "conduction_bottom_at": "zone-boundary point k = (0, 0.5, 0)", "distance_to_the_next_conduction_band_of_its_spin_eV": 0.33, "hole_mass_mₑ": 1.8, "hole_masses_by_direction_mₑ": {"along b": 0.72, "along [101]": 4.3, "at 8° from [10−1]": "over 50"}, "hole_density_of_states_mass_mₑ": 3.4, "effective_density_of_valence_states_at_300_K_per_cm3": 1.6e+20, "valence_top_at": "zone-boundary point k = (0.5, 0, −0.5)", "distance_to_the_next_valence_band_of_its_spin_eV": 0.11}, "ground_state": {"method": "r²SCAN", "program": "dft", "energy_above_hull_meV_per_atom": 50, "magnetic_order": "antiferromagnetic"}, "notes_on_the_results": {"notes": ["Electrons, whose edge lies at the zone-boundary point k = (0, 0.5, 0): 4.28 mₑ along b, 20.0 at 12° from [101] and 62 at 5° from [10−1], with a harmonic mean of 10.0. Their density-of-states mass, with all bands and valleys, is 9.73 mₑ. At the edge's own wavevector, the next band of its spin lies 0.42 eV higher. Among the states within 0.1 eV of the edge, that vertical distance falls to about 0.33 eV.", "Holes, whose edge lies at the zone-boundary point k = (0.5, 0, −0.5): 0.72 mₑ along b, 4.26 along [101] and 190 at 8° from [10−1], with a harmonic mean of 1.85. Their density-of-states mass, with all bands and valleys, is 3.41 mₑ. At the edge's own wavevector, the next band of its spin lies 0.32 eV lower. Among the states within 0.1 eV of the edge, that vertical distance falls to about 0.11 eV.", "The gap of these bands, 0.25 eV, is well under HSE06's, 1.74, but HSE06 can overstate the gaps of such compounds, so either may be the nearer.", "The real crystal may be a metal, without these band edges."], "on_the_method": {"known_error": "We have no test on magnets or on bands as narrow as its electrons', whose masses depend strongly on the functional, and whose real carriers often hop as small polarons."}}, "run_times": {"this_property": ["r²SCAN single point with band energies, 5 runs (12 atoms, 168 k-points, spin-polarised): from 38 s (bands at 292 k-points) to 67 s (bands at 320 k-points) on 16 vCPUs (Intel Xeon), summing to 4.3 min.", "BoltzTraP2, band interpolation and Boltzmann transport (12 atoms, 8 bands, 579 irreducible k-points): 6 s on 4 vCPUs (AMD EPYC).", "Together these used 69 vCPU-minutes."]}}